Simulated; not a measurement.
{"formula": "LuAu3Al7", "space_group": "R-3c", "property": "optical response and colour of a metal", "method": {"name": "r²SCAN", "program": "dft", "known_error": "In our tests on 21 metals, its reflectance near 633 nm missed the measured one by 4 percentage points in the median, but by 19 to 28 in copper, TiN and AuAl₂, and in an earlier test by 38 in VN."}, "notes": ["The spectrum is that of independent particles, without local fields or spin–orbit coupling. The free electrons' damping isn't calculated, but taken as 0.1 eV. The transitions between bands are smeared by 0.1 eV, and their lifetimes, which would smooth peaks and dips, are left out.", "A reflectance is a flat surface's at normal incidence, and the colour is that of its mirror reflection in daylight. They and ε are means over polarisations. The film is free-standing and has that mean ε, and the sunlight is AM1.5G. The sphere is far smaller than the wavelength, and a value for a range is a mean over photon energy.", "r²SCAN puts the filled d bands of Au too high, so any transitions from them begin too low, in a true metal by some tenths of an eV.", "The lowest plasmon is taken as the first energy at which ε₁ rises through zero with an ε₂ under 2, or under 5 if that zero is sharp. The strongest peak of energy loss can lie far higher. Over 8 eV ε₁ often grazes zero, so the plasmon can be many eV wide, and another zero could have counted. Its energy hasn't been tested against measurement."], "values": {"unscreened_plasma_energy_of_free_electrons_eV": 3.59, "least_unscreened_plasma_energy_over_polarisations_eV": 2.41, "polarisation_of_plasmon_and_onset": "across c", "lowest_plasmon_eV": 15.79, "interband_onset_eV": null, "reflectance_percent": {"450 nm": 59, "550 nm": 58, "633 nm": 58, "650 nm": 58}, "permittivity_at_633_nm": {"ε1": 10, "ε2": 34}, "interband_ε2": {"0.5 eV": 20, "0.75 eV": 20, "1 eV": 22, "1.25 eV": 31, "1.5 eV": 29, "2 eV": 34, "3 eV": 22, "5 eV": 6.8}, "colour_CIELAB": {"L*": 81, "a*": 0, "b*": 0, "C*": 1}, "sunlight_absorbed_by_an_opaque_piece_percent": 43, "daylight_through_a_10_nm_film_percent": 14, "width_of_hyperbolic_range_eV": 0.0, "absorption_of_a_small_sphere_in_water_um2_per_um3": {"400 to 700 nm": 9.4, "700 to 1350 nm": 3.3}, "mean_interband_ε2_from_800_to_2500_nm": 25}, "structure": {"cell": {"a": 8.016, "c": 20.891}, "sites": [["Lu", "6b", 0, 0, 0], ["Au", "18e", 0.3263, 0, 0.25], ["Al", "6a", 0, 0, 0.25], ["Al", "36f", 0.01, 0.2054, 0.1372]], "relaxed_in": "r²SCAN", "starting_structure": "a measured one from the Crystallography Open Database"}, "ground_state": {"method": "r²SCAN", "program": "dft", "energy_above_hull_meV_per_atom": 6, "magnetic_order": "none"}, "notes_on_the_results": {"notes": ["The free electrons' plasma energy is 3.59 eV (4.0 across c and 2.4 along c). The plasmon is given for light polarised across c, where the crystal conducts best. That polarisation's ε₁ first rises through zero at 0.75 eV, but with an ε₂ of 29 that is too damped to count as a plasmon. The lowest zero that is sharp, or has little loss, is the plasmon at 15.79 eV.", "Up to 8 eV, the mean ε₂ of the transitions between bands has a local peak of 34 at 2.0 eV. For light polarised across c, the ε₂ of the transitions between bands is already over 1 at 0.3 eV, the lowest energy that is looked at, so no onset is given. A clear window, in which it stays under 1 just above the plasmon, is looked for only where the plasmon lies under 5 eV.", "The absorption of a small sphere of it in water has no strong, clear peak between 0.5 and 5 eV, but rises to 65 μm² per μm³ by 5 eV. The sphere's plasmon needs ε₁ near −3.5 and a small ε₂.", "From 2.41 eV to 2.97 eV, ε₁ is negative for one polarisation and positive for another, and that is the widest of several such stretches. But to count as hyperbolic it has to be larger in size than ε₂ in both, and no such range is 0.05 eV wide. Within that stretch it comes nearest at 2.55 eV, where ε is −2.9 + 27i across c and 3.0 + 28i along c."]}, "run_times": {"this_property": ["r²SCAN single point with independent-particle optics (22 atoms, 196 k-points, 124 empty bands): 20 min on 16 vCPUs (AMD EPYC)."]}}